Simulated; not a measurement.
{"formula": "C14H20CoN18S2", "space_group": "P-1", "property": "effective masses", "method": {"name": "r²SCAN+rVV10 without spin–orbit coupling or phonons, as the bare bands' conductivity masses, averaged over each edge's carriers at 300 K", "program": "The DFT code and BoltzTraP2 26.3.1", "known_error": "We have no test on magnets or on bands as narrow as its electrons' and holes', whose masses depend strongly on the functional, and whose real carriers often hop as small polarons."}, "notes": ["A carrier's mass is the harmonic mean over directions.", "The distance to the next band is the least at one k-point, among the states within 0.1 eV of the edge.", "A density-of-states mass is that of one band with both spins which would hold as many carriers.", "The moments are held in their order, which a real crystal may have lost at 300 K. Another order, even of nearly the same energy, can halve or double a heavy mass.", "Values are capped at 50 mₑ. A heavier mass is only rough, and the interpolation's noise can make it far too light.", "Coordinates of k are in the reciprocal axes of the conventional cell.", "The remaining notes are on the crystal's structure and ground state.", "Without a U, the gap in r²SCAN+rVV10 of a compound with moments on an open d shell can be several times too narrow.", "r²SCAN+rVV10 can choose the wrong magnetic order, or give one to a crystal that really has none."], "caution": "Some of these results are doubtful; see the notes after them.", "values": {"electron_mass_mₑ": 37, "electron_masses_by_direction_mₑ": {"along [1−11]": 14, "at 28° from a": "over 50", "at 14° from [1−1−1]": "over 50"}, "electron_density_of_states_mass_mₑ": 8.7, "effective_density_of_conduction_states_at_300_K_per_cm3": 6.5e+20, "conduction_bottom_at": "zone-boundary point k = (0, 0.5, 0)", "distance_to_the_next_conduction_band_of_its_spin_eV": 1.5, "distance_to_the_conduction_bottom_of_the_other_spin_eV": 1.53, "hole_mass_mₑ": 15, "hole_masses_by_direction_mₑ": {"along [1−11]": 5.1, "at 28° from a": "over 50", "at 16° from [011]": "over 50"}, "hole_density_of_states_mass_mₑ": 10, "effective_density_of_valence_states_at_300_K_per_cm3": 8e+20, "valence_top_at": "Γ", "distance_to_the_next_valence_band_of_its_spin_eV": 0.15, "distance_to_the_valence_top_of_the_other_spin_eV": 0.45}, "structure": {"cell": {"a": 6.423, "b": 8.897, "c": 10.838, "alpha": 68.64, "beta": 84.03, "gamma": 79.34}, "sites": [["Co", "1a", 0, 0, 0], ["C", "2i", 0.0535, 0.3531, 0.8104], ["C", "2i", 0.0398, 0.3159, 0.3994], ["C", "2i", 0.1329, 0.6419, 0.6991], ["C", "2i", 0.2657, 0.2806, 0.3459], ["C", "2i", 0.3014, 0.122, 0.318], ["C", "2i", 0.3305, 0.8061, 0.2188], ["C", "2i", 0.4016, 0.9007, 0.8487], ["N", "2i", 0.0876, 0.2403, 0.9288], ["N", "2i", 0.1232, 0.4864, 0.8075], ["N", "2i", 0.1543, 1.0178, 0.7107], ["N", "2i", 0.1818, 0.3074, 0.9972], ["N", "2i", 0.205, 0.4552, 0.925], ["N", "2i", 0.1982, 0.9623, 0.8407], ["N", "2i", 0.2506, 0.9028, 0.1221], ["N", "2i", 0.3235, 0.9914, 0.6415], ["N", "2i", 0.4803, 0.9182, 0.7265], ["H", "2i", 0.0193, 0.6592, 0.2699], ["H", "2i", 0.0033, 0.2094, 0.4838], ["H", "2i", 0.0276, 0.4138, 0.4395], ["H", "2i", 0.121, 0.7324, 0.7463], ["H", "2i", 0.2034, 0.1279, 0.2399], ["H", "2i", 0.2891, 0.6325, 0.6493], ["H", "2i", 0.2716, 0.0198, 0.4075], ["H", "2i", 0.3017, 0.3812, 0.2557], ["H", "2i", 0.3752, 0.2696, 0.4206], ["H", "2i", 0.4924, 0.8481, 0.9365], ["S", "2i", 0.4346, 0.6734, 0.3531]], "relaxed_in": "r²SCAN+rVV10", "starting_structure": "a measured one from the Crystallography Open Database"}, "ground_state": {"method": "r²SCAN+rVV10", "program": "dft", "energy_above_hull_meV_per_atom": 285, "magnetic_order": "ferromagnetic", "kind_of_order_is_decided_in_this_method": false}, "notes_on_the_results": {"notes": ["Electrons, whose edge lies at the zone-boundary point k = (0, 0.5, 0): 14.2 mₑ along [1−11], 140 at 28° from a and 390 at 14° from [1−1−1], with a harmonic mean of 37.5. Their density-of-states mass, that of one band with both spins which would hold as many carriers as all their valleys do, is 8.72 mₑ. At the edge's own wavevector, the next band of its spin lies 1.60 eV higher. Among the states within 0.1 eV of the edge, that vertical distance falls to about 1.50 eV. The other spin's edge lies about 1.53 eV higher.", "Holes, whose edge lies at Γ: 5.10 mₑ along [1−11], 770 at 28° from a and 4500 at 16° from [011], with a harmonic mean of 15.2. Their density-of-states mass, that of one band with both spins which would hold as many carriers as all their valleys do, is 10.1 mₑ. At the edge's own wavevector, the next band of its spin lies 0.19 eV lower. Among the states within 0.1 eV of the edge, that vertical distance falls to about 0.15 eV. The other spin's edge lies about 0.45 eV lower.", "HSE06 puts the valence top at zone-boundary point k = (0.5, 0, 0.5), so the holes' masses may differ from these.", "The gap of these bands, 1.39 eV, is well under HSE06's, 3.71, but HSE06 can overstate the gaps of such compounds, so either may be the nearer.", "The remaining notes are on the crystal's structure and ground state.", "Its volume ends 6% smaller than in the measured structure from which it began. The calculation leaves out thermal and zero-point expansion.", "The magnetic order is undecided, since the lowest states are too close to rank with confidence.", "With one of its ions in another spin state, the crystal lies about as low, and the real one may be in that state."]}, "run_times": {"this_property": ["r²SCAN+rVV10 single point with band energies, 5 runs (55 atoms, 80 k-points, spin-polarised): from 58 s (bands at 1 k-point) to 2.9 min (bands at 320 k-points) on 16 vCPUs (AMD EPYC), summing to 9.8 min.", "BoltzTraP2, band interpolation and Boltzmann transport (55 atoms, 4 bands, 316 irreducible k-points): 3 s on 4 vCPUs (AMD EPYC).", "Together these used 2.6 vCPU-hours."]}}